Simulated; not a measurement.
{"material": "amorphous Al₀.₉Ti₀.₁O₁.₁₃N₀.₂₈ on GaN", "family": "amorphous insulators on GaN and silicon carbide", "design": {"channel": "GaN", "host": "Al", "guest": "Ti", "share": 0.1, "nitrogen": 0.2}, "what": "one cell of amorphous Al₀.₉Ti₀.₁O₁.₁₃N₀.₂₈", "formula": "Al46Ti5N14O58", "method": "Quenched from the melt with the learned potential PET-MAD, which also gave the vibrations, and relaxed with its cell in r²SCAN (our DFT code). The gap with vibrations is from one snapshot, so its difference from the gap at rest is noisy. A gap is at Γ. It passes over one filled level for every 20 anions, and up to as many empty ones that are spread over fewer than ten atoms. The optical permittivity is from r²SCAN in VASP.", "check_against_measurements": {"summary": "Barriers for holes were compared with 18 photoemission values from three groups, mostly of simple oxides on GaN. A change of insulator within one group's values was 0.63 eV off, against 1.03 eV for predicting no change, but among the metal oxides alone it was hardly better than predicting no change. Barriers for electrons failed the same check (1.6 eV off, no better than no change), and oxynitrides, the interface's own dipole and the other properties are unchecked.", "properties": {"barrier for holes": {"bar": "missed, with an error in a change of 0.63 eV, where 0.5 was allowed and predicting no change gives 1.03", "least_change_taken_as_resolved": "0.65 eV"}}, "failed": {"barrier for electrons": "an error in a change of 1.63 eV, against a bar of 0.50 and 1.60 for predicting no change"}}, "known_limit": "Against 12 measured cases on GaN and SiC, ten of this method's conduction edges were within about 0.8 eV, as often high as low. MgO's was about 3 eV too low, and that of an oxide of Al and Ti 1.5 eV too high. So a change in the barrier for electrons between insulators was no better than predicting none.", "caveats": ["By our own rule, a cell is partly crystallised if its cations' strongest Bragg peak is over half a perfect crystal's. Glassy ones have 0.15 to 0.4 of it, and some lie between.", "The hybrid's gaps of these glasses can miss those of real films by about 2 eV either way. Silica's is 9.9 eV against a measured 8.9 (Afanas'ev and Stesmans, 2000), and MgO's barriers on GaN are 2.3 eV for holes and 0.1 for electrons, against a measured 1.2 and 2.8 (Supardan and colleagues, 2019)."], "quench_ps": 14.1, "partly_crystallised": false, "gap_ev": {"r2scan": 3.599, "hse06": 4.687, "dielectric_dependent_pbe0": 6.131, "dielectric_dependent_pbe0_with_vibrations": 5.824}, "cations": {"Al": {"anions_around": 4.304, "median_bond_angstrom": 1.813}, "Ti": {"anions_around": 4.8, "median_bond_angstrom": 1.925}}, "largest_force_left_ev_angstrom": 0.045, "structure_from_learned_potential": {"lattice_angstrom": [[11.367, 0.0, 0.0], [0.0, 11.367, 0.0], [0.0, 0.0, 11.367]], "sites_fractional": [["O", 0.809, 0.7387, 0.7798], ["O", 0.1779, 0.0828, 0.2881], ["N", 0.4677, 0.4884, 0.0164], ["O", 0.4999, 0.938, 0.0304], ["Al", 0.6267, 0.4741, 0.9682], ["O", 0.027, 0.4257, 0.0246], ["Al", 0.468, 0.1373, 0.4966], ["O", 0.9866, 0.9754, 0.4663], ["Al", 0.3902, 0.4525, 0.8719], ["O", 0.6159, 0.9116, 0.2319], ["O", 0.2311, 0.9263, 0.8565], ["O", 0.9915, 0.5891, 0.8582], ["Al", 0.3568, 0.6998, 0.7669], ["N", 0.1515, 0.8282, 0.1838], ["Al", 0.8735, 0.2411, 0.1939], ["N", 0.2263, 0.4333, 0.8989], ["Al", 0.9247, 0.6448, 0.7235], ["Al", 0.1235, 0.2313, 0.2721], ["Al", 0.4332, 0.067, 0.1096], ["Al", 0.4925, 0.9297, 0.3252], ["Al", 0.19, 0.7704, 0.3329], ["Ti", 0.6323, 0.0392, 0.9091], ["Al", 0.5422, 0.534, 0.685], ["Al", 0.1224, 0.3035, 0.528], ["O", 0.0946, 0.9307, 0.6544], ["Al", 0.502, 0.4185, 0.4235], ["Al", 0.3388, 0.8848, 0.5294], ["O", 0.2749, 0.6471, 0.2939], ["Al", 0.0567, 0.8378, 0.5192], ["O", 0.4586, 0.2125, 0.1313], ["N", 0.3825, 0.5471, 0.7173], ["Al", 0.6929, 0.0031, 0.49], ["O", 0.7636, 0.6308, 0.2406], ["N", 0.8504, 0.3956, 0.2307], ["Ti", 0.3616, 0.5916, 0.1258], ["O", 0.3452, 0.0453, 0.5056], ["Al", 0.6355, 0.2836, 0.5576], ["Al", 0.7039, 0.3391, 0.2938], ["O", 0.4295, 0.7794, 0.8735], ["O", 0.3189, 0.8131, 0.661], ["O", 0.9077, 0.9265, 0.9374], ["O", 0.2012, 0.6939, 0.8039], ["Al", 0.0353, 0.6124, 0.4937], ["Al", 0.795, 0.8391, 0.9028], ["N", 0.5673, 0.4312, 0.2675], ["O", 0.8878, 0.9906, 0.1872], ["O", 0.3807, 0.9814, 0.2326], ["N", 0.7115, 0.1588, 0.844], ["O", 0.9143, 0.5289, 0.437], ["O", 0.1727, 0.3306, 0.379], ["O", 0.9797, 0.3308, 0.5566], ["Al", 0.1506, 0.5789, 0.8947], ["Al", 0.728, 0.0297, 0.2121], ["O", 0.9234, 0.1065, 0.6982], ["O", 0.2201, 0.3506, 0.6454], ["O", 0.5914, 0.6295, 0.4199], ["O", 0.1293, 0.1439, 0.5264], ["O", 0.847, 0.3761, 0.8768], ["N", 0.9018, 0.1947, 0.0419], ["Al", 0.2038, 0.0404, 0.4358], ["O", 0.5031, 0.1913, 0.6355], ["Al", 0.2354, 0.49, 0.3402], ["Al", 0.9267, 0.0326, 0.3348], ["Al", 0.5781, 0.8232, 0.1041], ["O", 0.0466, 0.7298, 0.3888], ["Al", 0.9355, 0.0308, 0.0424], ["Ti", 0.917, 0.5314, 0.2704], ["Al", 0.1762, 0.8359, 0.7423], ["O", 0.3079, 0.0379, 0.0196], ["O", 0.5243, 0.2625, 0.4296], ["N", 0.2056, 0.8789, 0.4471], ["O", 0.7795, 0.0041, 0.3674], ["N", 0.2079, 0.6082, 0.0475], ["O", 0.7573, 0.3166, 0.6593], ["O", 0.6649, 0.3392, 0.0339], ["Ti", 0.6038, 0.5991, 0.2655], ["O", 0.6756, 0.9026, 0.8211], ["Al", 0.1941, 0.0739, 0.9031], ["Al", 0.1894, 0.4332, 0.0737], ["Al", 0.4644, 0.3666, 0.141], ["Al", 0.5755, 0.7484, 0.5085], ["O", 0.1167, 0.2135, 0.8886], ["N", 0.3172, 0.4422, 0.1905], ["O", 0.7084, 0.1262, 0.575], ["Al", 0.7882, 0.1667, 0.7031], ["Al", 0.6823, 0.7968, 0.7072], ["O", 0.732, 0.1906, 0.2417], ["Al", 0.7597, 0.4324, 0.7603], ["O", 0.9751, 0.1797, 0.2979], ["N", 0.6223, 0.4871, 0.8104], ["Al", 0.4246, 0.1692, 0.765], ["O", 0.7694, 0.5567, 0.0005], ["O", 0.4003, 0.3069, 0.8252], ["O", 0.3602, 0.465, 0.451], ["Al", 0.8002, 0.672, 0.0976], ["Al", 0.0241, 0.0581, 0.6039], ["O", 0.4585, 0.8294, 0.4456], ["Al", 0.2884, 0.4838, 0.5918], ["O", 0.6796, 0.8607, 0.5606], ["N", 0.5095, 0.6915, 0.1685], ["Al", 0.2301, 0.2964, 0.8012], ["O", 0.1678, 0.5341, 0.4988], ["O", 0.8446, 0.5223, 0.6634], ["Ti", 0.2019, 0.9751, 0.154], ["O", 0.5655, 0.4341, 0.5681], ["Al", 0.9096, 0.4959, 0.9569], ["O", 0.739, 0.3487, 0.4462], ["O", 0.0854, 0.5322, 0.2518], ["O", 0.7203, 0.7887, 0.0346], ["Al", 0.3877, 0.9234, 0.9094], ["N", 0.0184, 0.7131, 0.6178], ["O", 0.1428, 0.2801, 0.1281], ["Al", 0.1027, 0.6673, 0.1515], ["Al", 0.856, 0.4123, 0.5359], ["O", 0.6969, 0.0454, 0.0563], ["O", 0.4745, 0.0442, 0.8422], ["O", 0.5772, 0.6918, 0.6546], ["Al", 0.771, 0.2564, 0.9595], ["O", 0.9507, 0.6514, 0.1163], ["O", 0.5552, 0.0311, 0.4242], ["O", 0.2719, 0.1394, 0.7736], ["O", 0.0946, 0.0354, 0.0417], ["Al", 0.0394, 0.2691, 0.0078]]}, "structure_after_r2scan": {"lattice_angstrom": [[11.53, -0.155, -0.074], [-0.155, 11.189, 0.047], [-0.074, 0.047, 11.314]], "sites_fractional": [["O", 0.8116, 0.7446, 0.7751], ["O", 0.1808, 0.0856, 0.2882], ["N", 0.4685, 0.4855, 0.0179], ["O", 0.4944, 0.9392, 0.0305], ["Al", 0.627, 0.4712, 0.9703], ["O", 0.0305, 0.428, 0.0233], ["Al", 0.4702, 0.1409, 0.4948], ["O", 0.985, 0.9706, 0.4627], ["Al", 0.3866, 0.4502, 0.876], ["O", 0.6119, 0.913, 0.2316], ["O", 0.2234, 0.9149, 0.8551], ["O", 0.9919, 0.5945, 0.863], ["Al", 0.3558, 0.6972, 0.7675], ["N", 0.15, 0.8245, 0.1835], ["Al", 0.8746, 0.2455, 0.1939], ["N", 0.2256, 0.427, 0.9017], ["Al", 0.9284, 0.6511, 0.7275], ["Al", 0.1223, 0.231, 0.2712], ["Al", 0.4284, 0.0658, 0.1078], ["Al", 0.4893, 0.9285, 0.3226], ["Al", 0.1905, 0.767, 0.333], ["Ti", 0.6275, 0.0406, 0.9054], ["Al", 0.5441, 0.5332, 0.6909], ["Al", 0.1207, 0.306, 0.5281], ["O", 0.1002, 0.9348, 0.65], ["Al", 0.5081, 0.4298, 0.4254], ["Al", 0.3385, 0.8854, 0.5288], ["O", 0.2802, 0.6478, 0.2965], ["Al", 0.061, 0.8391, 0.5155], ["O", 0.4562, 0.2127, 0.1323], ["N", 0.3869, 0.5435, 0.7212], ["Al", 0.6889, 0.0072, 0.4861], ["O", 0.7684, 0.6408, 0.2464], ["N", 0.8514, 0.4015, 0.2325], ["Ti", 0.3608, 0.5951, 0.129], ["O", 0.3462, 0.049, 0.5062], ["Al", 0.6362, 0.2886, 0.5588], ["Al", 0.704, 0.3404, 0.2937], ["O", 0.426, 0.7761, 0.8781], ["O", 0.3171, 0.8099, 0.6595], ["O", 0.9083, 0.926, 0.937], ["O", 0.2046, 0.682, 0.8008], ["Al", 0.0437, 0.6095, 0.5036], ["Al", 0.7922, 0.842, 0.9008], ["N", 0.5706, 0.4343, 0.2653], ["O", 0.8827, 0.9862, 0.1868], ["O", 0.3769, 0.9778, 0.2312], ["N", 0.7132, 0.1588, 0.841], ["O", 0.9203, 0.5298, 0.4426], ["O", 0.17, 0.3343, 0.3781], ["O", 0.9816, 0.3328, 0.5606], ["Al", 0.1491, 0.5717, 0.895], ["Al", 0.7261, 0.0303, 0.2098], ["O", 0.9151, 0.0968, 0.6882], ["O", 0.22, 0.3482, 0.6463], ["O", 0.5808, 0.6244, 0.4198], ["O", 0.1272, 0.1454, 0.5235], ["O", 0.8503, 0.381, 0.8811], ["N", 0.9026, 0.1952, 0.0425], ["Al", 0.2058, 0.0441, 0.4374], ["O", 0.5016, 0.1944, 0.6359], ["Al", 0.2401, 0.4901, 0.3435], ["Al", 0.9228, 0.0297, 0.3338], ["Al", 0.5784, 0.8264, 0.0998], ["O", 0.0503, 0.7249, 0.3935], ["Al", 0.9357, 0.0295, 0.0446], ["Ti", 0.9215, 0.5374, 0.2758], ["Al", 0.1682, 0.8223, 0.7339], ["O", 0.3035, 0.0347, 0.0169], ["O", 0.5272, 0.2693, 0.4288], ["N", 0.2067, 0.8805, 0.4444], ["O", 0.7773, 0.0069, 0.367], ["N", 0.2107, 0.6075, 0.0474], ["O", 0.7619, 0.3201, 0.6602], ["O", 0.669, 0.3349, 0.0333], ["Ti", 0.6093, 0.6025, 0.2643], ["O", 0.673, 0.9022, 0.8188], ["Al", 0.188, 0.0643, 0.9004], ["Al", 0.1919, 0.4303, 0.0748], ["Al", 0.4611, 0.3687, 0.1442], ["Al", 0.5698, 0.7467, 0.5077], ["O", 0.112, 0.2059, 0.8848], ["N", 0.3176, 0.4417, 0.1938], ["O", 0.7017, 0.1304, 0.5735], ["Al", 0.7879, 0.1663, 0.6996], ["Al", 0.6844, 0.7983, 0.703], ["O", 0.7338, 0.1924, 0.2394], ["Al", 0.7645, 0.4371, 0.7631], ["O", 0.9752, 0.1791, 0.296], ["N", 0.6299, 0.4892, 0.8127], ["Al", 0.419, 0.1675, 0.7619], ["O", 0.7682, 0.557, 0.0069], ["O", 0.3967, 0.3043, 0.8263], ["O", 0.3645, 0.4646, 0.4533], ["Al", 0.8011, 0.6761, 0.0999], ["Al", 0.0222, 0.0563, 0.6007], ["O", 0.4549, 0.8281, 0.4453], ["Al", 0.2943, 0.4814, 0.5945], ["O", 0.6769, 0.8619, 0.5556], ["N", 0.5117, 0.6912, 0.1683], ["Al", 0.2286, 0.2907, 0.8022], ["O", 0.1745, 0.5339, 0.502], ["O", 0.8498, 0.5271, 0.6641], ["Ti", 0.2005, 0.974, 0.1555], ["O", 0.5702, 0.4375, 0.5719], ["Al", 0.9102, 0.5035, 0.9681], ["O", 0.7403, 0.3538, 0.4466], ["O", 0.085, 0.5358, 0.2502], ["O", 0.7189, 0.7901, 0.034], ["Al", 0.3803, 0.9201, 0.9083], ["N", 0.0338, 0.7162, 0.6272], ["O", 0.1418, 0.2785, 0.1259], ["Al", 0.1014, 0.6657, 0.1435], ["Al", 0.8583, 0.4122, 0.5401], ["O", 0.6956, 0.0419, 0.0523], ["O", 0.4705, 0.0411, 0.8378], ["O", 0.5771, 0.6921, 0.6547], ["Al", 0.7733, 0.2566, 0.9591], ["O", 0.9499, 0.6485, 0.1085], ["O", 0.5523, 0.0341, 0.4204], ["O", 0.2681, 0.1339, 0.7738], ["O", 0.0929, 0.0321, 0.0443], ["Al", 0.0395, 0.2697, 0.002]]}, "run_times": ["r²SCAN and HSE06 on the channel's crystal in our DFT code (4 atoms): 11 s on 16 vCPUs (Intel Xeon).", "melt, quench and vibrations of the glass with PET-MAD, 6 runs (123 atoms): 1,137 to 3,068 s each on 4 vCPUs (AMD EPYC, Intel Xeon).", "r²SCAN relaxation of the glass in our DFT code, 6 runs (123 atoms): 226 to 616 s each on 16 vCPUs (Intel Xeon).", "levels of the glass in our DFT code, once with HSE06 and twice with dielectric-dependent PBE0, 6 runs (123 atoms): 211 to 908 s each on 16 vCPUs (Intel Xeon).", "melt and quench of the insulator on the channel with PET-MAD, 10 runs (306 atoms): 1,052 to 1,676 s each on 16 vCPUs (AMD EPYC, Intel Xeon).", "r²SCAN relaxation of the stack in our DFT code, 10 runs (396 atoms): 310 to 916 s each on 16 vCPUs (AMD EPYC, Intel Xeon)."]}